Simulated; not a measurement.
{"subject": "Segregation of Al to the coincidence interface of Rh(111) with N-terminated wurtzite AlN(000-1)", "series": ["Guests at the coincidence interface of Rh(111) with N-terminated wurtzite AlN(000-1), in which the guest changes", "Al at the interfaces of Rh (fcc), in which the other material or the faces that meet changes"], "method": "Plane-wave PAW r²SCAN, at a cutoff of 510 eV, with no spin–orbit coupling, zero-point energy or entropy. The periodic cell has 156 sites and one guest for every 0.75 nm² of the interface, 9.3 Å from its images. Its size is fixed, and its second interface, whose atoms are held, is 15.3 Å away across the Rh. The learned potential PET-MAD proposed forms at the interface from 19 starts. r²SCAN relaxed 5 of those forms, mostly the likeliest to be lowest. The perfect crystal, in a cell of 108 sites, was searched likewise. The starts had the guest both on sites and in holes, and an atom that it replaces goes to the perfect crystal. A guest beside a vacancy wasn't tried, and a large one may lie lower there. Nor was it tried on the sites of the AlN or inside that, where it may lie lower. Relaxations ran to 0.015 eV/Å, looser than the program's default, on 6 k-points with a Gaussian smearing of 0.25 eV. Each energy is a single point on 30 k-points, at a smearing of 0.15 eV, with a search for lower electronic states, extrapolated to no smearing. In those the program solves a few k-points and interpolates to the rest, which isn't its default, and the search's trials take a coarser mesh. The other cells' meshes are about as dense. The other methods are such single points on r²SCAN's lowest structures, scaled to their own volume of Rh: PBEsol (480 eV, lengths × 0.9943) and RPBE (480 eV, lengths × 1.0142). Neighbours are an element's atoms up to 1.25 times as far as its nearest. A segregation energy is a form's energy less that of the guest's lowest form in the perfect crystal, so a negative one means that the interface binds it. Whether the guest would dissolve or precipitate isn't tested.", "known_errors": "In our tests on 6 cases at interfaces, twice the area moved the lowest segregation energy by 0.04 eV on average (8% of the mean size, and at most 0.11 eV), and the change in the work of separation by 0.07 eV on average (8% of the mean size, and at most 0.18 eV). Harder searches on other potentials found a form over 0.05 eV lower, in the bulk or at the interface, in none of 20 random cases, and on the faces in 4 of 20. None of those tests had a compound wire or SiO2. ", "lab_check": "Too few measurements could be compared to pass or fail our segregation energies at interfaces. Against the only one, a loosely measured enthalpy at Al's interface with Al₂O₃, r²SCAN bound the guest too weakly, by 57% of the measured size.", "clean_interface": {"method": "r²SCAN", "surface_cells_of_wire_and_partner": [4, 3], "angle_between_their_shortest_lattice_vectors_deg": 30.0, "wire_strain_percent": 0, "partner_principal_strains_percent": [-0.1, -0.1], "wire_thickness_A": 15.3, "partner_thickness_A": 10.3, "wire_atoms_in_a_full_layer": 12, "wire_atoms_added_at_the_interface": 0, "wires_outer_layers": [{"atoms": 12, "spacing_from_the_partners_first_layer_A": 2.05}], "pairs_across_the_interface": {"Rh-Al": {"shortest_A": 2.76, "within_3.16_A": {"pairs_per_nm2": 12.0, "mean_A": 2.76}}, "Rh-N": {"shortest_A": 2.16, "within_2.56_A": {"pairs_per_nm2": 12.0, "mean_A": 2.16}}}, "work_of_separation_J_m2": 3.17, "work_of_parting_one_layer_within_the_wire_J_m2": 4.23, "found_by": "learned potentials' searches over translations and the number of the wire's atoms, with the lowest forms relaxed in r²SCAN. The orientation and termination were chosen, and the interface was kept sharp."}, "in_the_perfect_crystal": [{"form": "in place of Rh", "r²SCAN": {"site_without_the_guest": {"neighbours": "12 Rh at a mean 2.69 Å", "Voronoi_volume_A3": 13.7}, "guest_to_neighbours_A": {"Rh": [2.68, 2.68, 2.68, 2.68, 2.68, 2.68, 2.68, 2.68, 2.68, 2.68, 2.68, 2.68]}, "guest_Voronoi_volume_A3": 13.6, "largest_move_of_the_host_A": 0.01, "guest_Bader_charge_e": 2.13}}], "at_the_interface": [{"form": "in place of Rh, 1.1 Å from the plane (the roomiest site)", "such_places_per_nm2": 4.0, "r²SCAN": {"site_without_the_guest": {"neighbours": "9 Rh at a mean 2.66 Å, 3 N at a mean 2.79 Å and 3 Al at a mean 3.21 Å", "Voronoi_volume_A3": 13.8}, "guest_to_neighbours_A": {"Rh": [2.47, 2.47, 2.47, 2.59, 2.59, 2.59, 2.83, 2.83, 2.83], "N": [2.85, 2.86, 2.86], "Al": [3.28, 3.28, 3.29]}, "guest_Voronoi_volume_A3": 13.6, "largest_move_of_the_host_A": 0.11, "guest_Bader_charge_e": 2.12, "segregation_energy_eV": -0.25}}, {"form": "in place of Rh, 3.2 Å from the plane", "such_places_per_nm2": 11.99, "r²SCAN": {"site_without_the_guest": {"neighbours": "12 Rh at a mean 2.68 Å", "Voronoi_volume_A3": 13.6}, "guest_to_neighbours_A": {"Rh": [2.56, 2.6, 2.64, 2.65, 2.66, 2.68, 2.68, 2.69, 2.69, 2.7, 2.7, 2.75]}, "guest_Voronoi_volume_A3": 13.4, "largest_move_of_the_host_A": 0.05, "guest_Bader_charge_e": 2.16, "segregation_energy_eV": -0.21}}, {"form": "in place of Rh, 3.2 Å from the plane", "such_places_per_nm2": 4.0, "r²SCAN": {"site_without_the_guest": {"neighbours": "12 Rh at a mean 2.69 Å", "Voronoi_volume_A3": 13.7}, "guest_to_neighbours_A": {"Rh": [2.63, 2.63, 2.63, 2.64, 2.64, 2.64, 2.71, 2.71, 2.71, 2.74, 2.74, 2.74]}, "guest_Voronoi_volume_A3": 13.6, "largest_move_of_the_host_A": 0.04, "guest_Bader_charge_e": 2.14, "segregation_energy_eV": -0.19}}, {"form": "in place of Rh, 1.0 Å from the plane (the tightest site)", "such_places_per_nm2": 11.99, "r²SCAN": {"site_without_the_guest": {"neighbours": "1 N at a mean 2.16 Å, 9 Rh at a mean 2.69 Å and 3 Al at a mean 3.21 Å", "Voronoi_volume_A3": 13.4}, "guest_to_neighbours_A": {"N": [1.98], "Rh": [2.49, 2.67, 2.67, 2.67, 2.7, 2.72, 2.76, 2.88, 2.88]}, "guest_Voronoi_volume_A3": 13.2, "largest_move_of_the_host_A": 0.07, "guest_Bader_charge_e": 2.12, "segregation_energy_eV": -0.12}}], "lowest_form": {"segregation_energy_eV": {"r²SCAN": -0.25, "PBEsol": -0.31, "RPBE": -0.29}, "agreement": "The methods agree on the sign. In r²SCAN, PBEsol and RPBE the interface binds the guest. They span 0.06 eV, or 19% of the largest."}, "structure": {"about": "The lowest form at the interface, relaxed in r²SCAN, in Å, from the guest outwards. The interface is normal to z.", "cell": [[8.062, 4.655, 0.0], [-8.062, 4.655, 0.0], [0.0, 0.0, 25.619]], "atoms": "Al 0.00 0.00 0.00; Rh -1.25 -2.13 0.18; Rh 2.47 -0.02 0.18; Rh -1.22 2.14 0.18; Rh -1.36 0.76 -2.07; Rh 0.03 -1.56 -2.07; Rh 1.34 0.80 -2.07; Rh 1.41 2.44 0.16; Rh -2.82 0.00 0.16; Rh 1.41 -2.44 0.16; N -0.89 1.56 2.22; N -0.90 -1.56 2.22; N 1.80 0.00 2.22; Al -1.79 0.00 2.75; Al 0.90 1.55 2.75; Al 0.90 -1.55 2.75; Rh -2.68 -1.55 -2.01; Rh 0.00 3.09 -2.01; Rh 2.68 -1.54 -2.01; N -3.56 0.00 2.19; N 1.78 3.08 2.19; N 1.78 -3.08 2.19; Al -1.79 3.10 2.73; Al -1.79 -3.11 2.73; Rh -1.35 -0.77 -4.23; Rh 0.01 1.55 -4.23; Al 3.59 0.00 2.73; Rh 1.35 -0.78 -4.23; Rh -2.65 3.09 -2.02; Rh -1.35 -3.84 -2.03; Rh 4.01 0.75 -2.02; Rh -4.04 0.81 -2.03; Rh 4.09 -2.21 0.16; Rh 4.10 2.21 0.16; N -1.78 0.00 4.65; N 0.90 -1.55 4.65; N 0.90 1.55 4.65; N 4.47 -1.57 2.18; N 4.48 1.57 2.18; Rh -2.70 1.56 -4.24; Rh 0.00 -3.12 -4.24; Rh 2.70 1.56 -4.24; Rh -5.37 0.00 0.06; Rh 5.38 0.00 0.06; Al -4.48 1.55 2.73; Al -4.48 -1.55 2.73; Al -0.89 -1.56 5.23; Al -0.89 1.56 5.23; Al 1.80 0.00 5.23; N -1.79 3.11 4.64; N -1.79 -3.11 4.64; N 3.60 0.00 4.64; Rh -2.68 -3.10 -4.22; Rh -1.35 3.87 -4.22; Rh 4.03 -0.77 -4.22; Rh -4.02 -0.77 -4.23; Rh 1.35 3.88 -4.23; Rh 2.69 -3.10 -4.23; Rh -5.33 -1.56 -2.03; Al -3.58 0.00 5.23; Al 1.80 3.10 5.23; Al 1.80 -3.10 5.23; Rh 0.00 0.00 -6.42; N -4.48 -1.55 4.64; N -4.48 1.55 4.64; Rh -2.68 0.00 -6.43; Rh -1.34 -2.33 -6.43; Rh -1.34 2.33 -6.43; Rh 1.35 -2.32 -6.43; Rh 1.34 2.33 -6.43; Rh 2.69 0.00 -6.42; Al 4.48 -1.55 5.22; Al 4.48 1.55 5.22; Rh -6.74 0.74 -2.03; N -0.89 -1.55 7.13; N -0.89 1.55 7.13; N 1.80 0.00 7.13; N 7.19 0.00 2.18; Al -7.16 0.00 2.73; Al -1.79 0.00 7.71; Al 0.90 -1.55 7.71; Al 0.90 1.55 7.71; Rh -4.03 2.33 -6.41; Rh 0.00 -4.65 -6.41; Rh -4.03 -2.33 -6.41; Rh 7.93 -0.01 0.16; N -3.58 0.00 7.13; N 1.80 -3.10 7.13; N 1.80 3.11 7.13; Rh -5.37 0.00 -6.42; Rh 5.38 0.00 -6.42; Al -1.79 -3.10 7.71; Al -1.79 3.10 7.71; Al 3.59 0.00 7.71; N -7.16 0.00 4.64; N 4.48 -1.55 7.13; N 4.48 1.55 7.13; Rh -1.34 0.77 -8.62; Rh 0.01 -1.55 -8.62; Rh 1.34 0.78 -8.62; Al 7.17 0.00 5.22; Al -4.47 -1.55 7.71; Al -4.47 1.55 7.71; Rh -2.69 -1.55 -8.62; Rh 0.00 3.11 -8.62; Rh 2.69 -1.55 -8.62; Rh -1.34 -3.87 -8.62; Rh -2.68 3.10 -8.62; Rh 4.03 0.77 -8.62; Rh -4.03 0.78 -8.62; N -1.79 0.00 9.62; N 0.90 -1.56 9.62; N 0.91 1.56 9.62; N 7.17 0.00 7.13; N -1.78 -3.10 9.62; N -1.78 3.10 9.62; N 3.58 0.00 9.62; Rh -5.36 -1.55 -8.62; Al -0.88 -1.53 10.25; Al -0.88 1.53 10.25; Al 1.78 0.00 10.25; Al -7.16 0.00 7.71; N -4.47 -1.56 9.62; N -4.47 1.56 9.62; Al -3.60 0.00 10.25; Al 1.81 -3.12 10.25; Al 1.81 3.12 10.25; Rh -1.33 -0.79 -10.81; Rh 1.35 -0.76 -10.81; Rh -0.02 1.55 -10.81; Rh -6.72 0.77 -8.62; Rh -2.68 1.55 -10.79; Rh 0.00 -3.10 -10.79; Rh 2.69 1.55 -10.79; Al 4.49 -1.53 10.25; Al 4.50 1.53 10.25; Rh -4.02 -0.76 -10.80; Rh 1.36 3.86 -10.80; Rh 2.67 -3.10 -10.80; Rh 4.05 -0.79 -10.80; N -7.17 0.00 9.62; Rh 5.36 1.55 -10.80; Al 7.15 0.00 10.25; Rh 0.01 0.00 12.59; Rh 6.73 -0.76 -10.80; Rh -2.68 0.00 12.64; Rh 1.35 -2.32 12.64; Rh -1.34 -2.33 12.64; Rh 1.35 2.32 12.64; Rh -1.34 2.33 12.64; Rh 2.70 0.00 12.64; Rh -4.03 2.32 12.64; Rh -4.03 -2.32 12.64; Rh -5.37 0.00 12.59; Rh 5.38 0.00 12.59; Rh -8.05 0.00 12.64"}, "run_times": ["relaxations with the learned potential PET-MAD, which propose the guest's sites, 2 runs (108 to 156 atoms): 85 to 192 s each on 16 vCPUs (AMD EPYC).", "r²SCAN relaxation, 10 runs (108 to 156 atoms): 135 to 1,765 s each on 8 vCPUs (AMD EPYC, Intel Xeon).", "r²SCAN single point, with a search for lower electronic states, in the DFT code (108 atoms): 35 s on one H200.", "r²SCAN single point, with a search for lower electronic states, in the DFT code, 6 runs (108 to 156 atoms): 406 to 1,249 s each on 16 vCPUs (AMD EPYC, Intel Xeon).", "PBEsol stresses of the perfect crystal, for its lattice, in the DFT code (1 atoms): 6 s on 16 vCPUs (AMD EPYC).", "PBEsol single point, with a search for lower electronic states, in the DFT code, 2 runs (108 to 156 atoms): 180 to 392 s each on 16 vCPUs (AMD EPYC, Intel Xeon).", "PBEsol single point, with a search for lower electronic states, in the DFT code (108 atoms): 25 s on one H100.", "RPBE stresses of the perfect crystal, for its lattice, in the DFT code (1 atoms): 5 s on 16 vCPUs (AMD EPYC).", "RPBE single point, with a search for lower electronic states, in the DFT code, 2 runs (108 to 156 atoms): 289 to 360 s each on 16 vCPUs (AMD EPYC).", "RPBE single point, with a search for lower electronic states, in the DFT code, 2 runs (108 to 156 atoms): 24 to 28 s each on one H200.", "PBEsol single point, with a search for lower electronic states, in the DFT code (156 atoms): 25 s on one H200."]}